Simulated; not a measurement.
{"material": "amorphous Si₈₃Zn₁₇ oxide", "nominal_atomic_percent": {"O": 64.66, "Si": 29.33, "Zn": 6.01}, "how_its_cells_were_made": "The learned potential PET-MAD-S 1.6 cooled 6 melts of about 99 atoms (starting temperature 4100 to 4400 K) at 91 to 98 K/ps, with its pressure corrected to DFT's, to 45% of their starting temperature, and then to 300 K in a few ps. VASP, in r²SCAN+rVV10 without spin, then relaxed each glass's atoms and volume at 0 K. Springs kept the hot anions from pairing. So fast a quench leaves more disorder than a real glass has, and the composition may really crystallise or unmix.", "cell": "Number 4 of 6. One cell's values scatter about the glass's.", "atoms_in_the_cell": {"O": 64, "Si": 29, "Zn": 6}, "structure": {"method": "A learned potential's quench, last relaxed in r²SCAN+rVV10 by our DFT code.", "cubic_cell_side_angstrom": 11.507, "positions_angstrom": {"O": [[3.9, 6.16, 7.96], [1.3, 10.26, 9.37], [7.89, 8.7, 5.86], [10.74, 3.25, 9.95], [10.08, 9.4, 7.76], [9.33, 1.96, 4.98], [0.63, 10.27, 6.04], [6.53, 0.78, 9.32], [8.08, 2.98, 9.45], [6.17, 5.33, 7.34], [4.11, 4.31, 10.27], [2.89, 1.57, 6.13], [6.16, 7.69, 4.01], [3.72, 6.98, 3.1], [8.68, 7.79, 3.49], [11.39, 4.93, 0.53], [1.85, 5.03, 9.06], [8.08, 5.77, 1.92], [7.25, 3.3, 2.18], [9.79, 7.47, 9.5], [4.54, 6.18, 5.36], [1.85, 2.93, 10.77], [5.18, 7.57, 10.61], [9.92, 2.48, 7.51], [9.26, 0.96, 9.71], [1.57, 0.35, 4.33], [7.93, 9.33, 9.32], [3.39, 2.03, 3.52], [3.8, 9.73, 10.24], [11.02, 2.34, 2.99], [5.26, 1.79, 7.3], [10.36, 7.1, 1.73], [1.33, 6.8, 1.89], [3.29, 8.19, 0.83], [0.39, 0.58, 10.98], [10.55, 11.39, 4.01], [8.8, 1.21, 2.46], [4.05, 3.92, 6.44], [0.66, 9.33, 3.63], [8.06, 8.23, 0.87], [7.74, 1.15, 6.96], [2.24, 1.27, 1.25], [7.78, 6.12, 5.39], [7.46, 1.53, 0.19], [6.03, 10.68, 7.24], [7.27, 6.58, 9.65], [5.96, 4.9, 0.54], [8.81, 5.55, 7.86], [4.17, 3.09, 1.19], [7.9, 3.68, 6.25], [2.66, 7.35, 9.93], [11.35, 4.99, 3.19], [1.77, 3.61, 2.25], [3.38, 5.56, 0.89], [9.45, 3.18, 0.74], [1.43, 7.31, 7.55], [5.71, 5.24, 3.12], [9.26, 5.24, 10.58], [10.32, 9.94, 10.35], [0.91, 9.63, 0.37], [1.25, 3.06, 4.71], [3.39, 11.06, 7.97], [2.94, 0.62, 10.34], [3.01, 2.71, 8.47]], "Si": [[6.35, 0.64, 7.68], [3.72, 8.23, 10.78], [8.8, 6.19, 9.37], [1.8, 1.34, 11.2], [2.25, 1.77, 4.65], [8.25, 2.29, 1.39], [5.06, 6.53, 3.87], [9.92, 1.32, 3.63], [2.65, 3.76, 9.63], [6.79, 4.83, 1.97], [4.65, 5.38, 6.71], [2.95, 6.88, 1.7], [10.22, 4.14, 11.22], [4.42, 4.46, 0.38], [2.34, 6.53, 8.57], [8.7, 7.29, 1.95], [2.93, 2.49, 2.04], [8.71, 2.29, 6.41], [0.29, 10.46, 10.68], [0.42, 10.65, 4.45], [11.46, 5.9, 1.83], [2.88, 10.78, 9.44], [7.73, 1.48, 10.11], [7.72, 5.2, 6.71], [9.54, 9.07, 9.23], [7.65, 7.64, 4.74], [0.54, 3.53, 3.31], [9.62, 2.44, 9.09], [3.85, 2.46, 7.13]], "Zn": [[7.45, 9.5, 7.42], [0.37, 8.85, 1.9], [0.23, 8.71, 7.3], [5.48, 6.08, 9.4], [7.08, 8.23, 10.78], [2.14, 11.07, 6.7]]}}, "density": {"method": "The volume that VASP's r²SCAN+rVV10 gave after the learned potential's quench.", "known_error": "It was 4% from the measured density (root mean square) in 45 oxide glasses and dense films.", "g_per_cm3": 2.43}, "thermal_conductivity": {"method": "Calculated by the harmonic theory of Allen and Feldman, in r²SCAN+rVV10 without spin, by our plane-wave PAW DFT code. That relaxed the cell's atoms again at its volume, to 0.003 eV/Å, and found its force constants by perturbation theory, at 500 eV and Γ. They were interpolated to 4×4×4 wavevectors, with the long-ranged forces of the Born charges. A mode's diffusivity sums its couplings to the others by the heat flux, and we gave that sum's delta function a Gaussian's standard deviation of 1.5 meV, which is four spacings of the lower half of the modes. The modes have Bose–Einstein statistics, and the structure is frozen at every temperature. Anharmonicity, the long free paths of sound waves, any electrons' heat and a film's interfaces are left out.", "known_error": "It usually reads low, and it failed its check on films. For about 55 bulk oxide glasses at room temperature, it gave a median 0.8 of the measured value, and 0.65 to 1.1 for eight in ten. About a quarter of those were measured as diffusivities, which we multiplied by our own heat capacities. For 19 oxide and nitride films the median was 0.8 too, but that range was 0.5 to 1.6, and it predicted the changes between one laboratory's films no better than assuming none. In–Zn and In–Ga–Zn oxides read 0.45 to 0.75, and no oxide of Hf or Zr could be checked. Other temperatures are nearly unchecked, and the cold values can be much lower still, as Si₃N₄'s was at 100 K.", "at_300_k_w_per_m_k": 0.683, "along_x_y_and_z_at_300_k_w_per_m_k": [0.64, 0.537, 0.873], "by_temperature_w_per_m_k": {"100 K": 0.363, "150 K": 0.487, "200 K": 0.573, "250 K": 0.635, "300 K": 0.683, "400 K": 0.751, "500 K": 0.795, "600 K": 0.824}}, "dielectric_response": {"method": "Perturbation theory in r²SCAN+rVV10 by our DFT code, on a shifted 2×2×2 mesh, with the ions' part from the harmonic modes at Γ. One soft mode can dominate that part in a cell.", "known_error": "These weren't themselves checked against measurements. In 356 oxide cells both constants were a median 2% above those of a method in VASP, whose static constant erred by about 25% against measured oxides. That one was 1.6 to 1.8 times too high for five of nine films with much La or Zr, and only 0.4 to 0.6 of the four highest measured constants, those of Nb₂O₅, SrTa₂O₆, LaLuO₃ and a bismuth borate.", "electronic_dielectric_constant": 2.21, "static_dielectric_constant": 4.9, "mean_born_charges_e": {"O": -1.6, "Si": 3.14, "Zn": 1.94}}, "run_times": ["r²SCAN+rVV10 relaxation, perturbation theory with a field and Allen–Feldman sums in our DFT code (99 atoms): 498 s on 16 vCPUs (AMD EPYC)."]}